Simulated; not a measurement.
{"formula": "RhZn3", "space_group": "P6_3/mmc", "property": "orbital make-up of the electronic states", "method": {"name": "r²SCAN, with Löwdin's projections of the states", "program": "our DFT code", "known_error": "In our tests on 61 crystals, our DFT code and VASP agreed within 0.05 eV on a centre and 1 point on a share nine times in ten, but another choice of orbitals often changes a share by 10 to 60% of itself, and typically moves a centre by 0.1 eV, or by 0.3 for an early metal's d and 0.7 for a metal's p."}, "notes": ["Our DFT code projects the states on free atoms' orbitals, made orthogonal by Löwdin's method, and our own script averages over energy, so counts and shares are approximate.", "A shell's centre is the mean energy of the middle 80% of its filled states, over all its element's atoms, and its marks are the means around their 10% and 90% points. Its count includes its share of the bonds, so a formally empty shell has one too.", "In our tests against measurement (in arXiv:1505.05245 and arXiv:2007.11150), r²SCAN put the d states of Zn and Cd 1.6 to 3.2 eV too high.", "Energies are from the Fermi level, and states are counted down to −12 eV, or −17 for Zn 3d. A shell may have gaps between its marks, so its centre is a mean and needn't be a level. Weight in a distant band can pull a mark far out, and the centre too.", "Densities of states are of both spins, and are converged to about 5%, except beside narrow peaks and in dips. Those at the Fermi level are averaged over about 0.1 eV, so beside a steep edge they take in its tail."], "caution": "Some of these results are doubtful; see the notes after them.", "values": {"filled_shells": {"Rh 4d": {"electrons_per_atom": 8.9, "centre_eV": -2.54, "lower_mark_eV": -5.1, "upper_mark_eV": -1.1}, "Zn 3d": {"electrons_per_atom": 10.0, "centre_eV": -7.72, "lower_mark_eV": -8.4, "upper_mark_eV": -7.1}}, "states_at_the_fermi_level_per_eV_per_atom": 0.36, "mean_states_per_eV_per_atom_in_ranges_from_the_fermi_level": {"−1.5 to 0 eV": 0.44, "−0.3 to 0 eV": 0.38, "0 to 0.3 eV": 0.33, "0 to 1.5 eV": 0.31}, "shares_at_the_fermi_level_percent": {"Rh 4d": 38, "Zn 3d": 2, "the rest": 59}, "states_at_the_fermi_level_per_eV_per_atom_of_its_element": {"Rh 4d": 0.55, "Zn 3d": 0.011}}, "structure": {"cell": {"a": 5.357, "c": 4.327}, "sites": [["Rh", "2c", "1/3", "2/3", 0.25], ["Zn", "6h", 0.8313, 0.6626, 0.25]], "relaxed_in": "r²SCAN", "starting_structure": "a calculated one from the Alexandria database"}, "ground_state": {"method": "r²SCAN", "program": "our DFT code", "energy_above_hull_meV_per_atom": 30, "magnetic_order": "none"}, "notes_on_the_results": {"notes": ["Within 1.5 eV of the Fermi level the density of states, per eV and atom and averaged over about 0.1 eV, is highest (0.71) at −1.35 eV. Within 1.5 eV of the Fermi level it is lowest (0.27) at −0.80 eV.", "The rest of the states lies in shells that aren't named, such as most elements' outer s, or in no orbital, as between the atoms. At the Fermi level it is so large that the named shells are a poor description. Most metals' empty p shells aren't projected on, so their neighbours' counts and shares take in part of that weight.", "The remaining notes are on the crystal's structure and ground state.", "The crystal lies 30 meV per atom above another structure of this formula, one from Alexandria in space group I4/mmm."]}, "run_times": {"this_property": ["Our DFT code, r²SCAN single point with density of states (8 atoms, 8×8×8 k-mesh, 2,940-point k-mesh for the density of states): 47 s on 4 vCPUs (Intel Xeon)."]}}